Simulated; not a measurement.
{"formula": "ZnIn2TiO6", "space_group": "R3", "property": "large polarons", "method": {"name": "r²SCAN, by Fröhlich's model and Feynman's solution of it, from the band masses, the Born charges and the vibrations at Γ", "program": "dft", "known_error": "In our tests on six simple semiconductors and halides, the electrons' coupling lay within 20% of the value that follows from measurements in five (listed by Devreese, arXiv:cond-mat/0004497) and was half of it in CuCl (whose measured phonon we took from memory), and holes, edges of d or f bands and compounds of Pb, Bi or Po weren't tested."}, "notes": ["Spin–orbit coupling is left out. Where an edge is made of the levels of In, other than s levels, it can change that carrier's mass severalfold, and the other values change with the mass.", "Masses are in electron masses, at the polar phonons' energy from each band edge, and α is the Fröhlich coupling. The model leaves out short-range forces, which can trap a carrier whatever its α.", "Here k is in the reciprocal vectors of the cell that is given.", "The remaining notes are on the crystal's structure and ground state.", "The gap in r²SCAN is typically 20 to 30% too narrow, by our tests."], "caution": "Some of these results are doubtful; see the notes after them.", "structure": {"cell": {"a": 5.313, "c": 14.198}, "sites": [["Zn", "3a", 0, 0, 0], ["In", "3a", 0, 0, 0.2727], ["In", "3a", 0, 0, 0.7727], ["Ti", "3a", 0, 0, 0.4857], ["O", "9b", 0, 0.3687, 0.2114], ["O", "9b", 0.0511, 0.6822, 0.0506]], "relaxed_in": "r²SCAN", "starting_structure": "a calculated one from the Alexandria database"}, "values": {"electron_frohlich_coupling": 1.48, "electron_polaron_binding_meV": 100, "electron_polaron_mass_m_e": 0.54, "hole_frohlich_coupling": 3.28, "hole_polaron_binding_meV": 227, "hole_polaron_mass_m_e": 4.1, "mean_longitudinal_polar_phonon_meV": 67}, "ground_state": {"method": "r²SCAN", "program": "dft", "energy_above_hull_meV_per_atom": 49, "magnetic_order": "none"}, "notes_on_the_results": {"notes": ["ε∞ is 4.83 and ε₀ is 20.4, and 1/ε∞ − 1/ε₀, as a mean over directions, is 0.157. The longitudinal polar modes that screen most lie between 32 and 88 meV.", "Electrons, at Γ: the conductivity mass is 0.41, and α uses ⟨√m⟩² = 0.40. Summed over the polar modes, α is 1.48, and with a mean phonon of 66 meV the length √(ħ/2mω) is 12.0 Å. The polaron is bound by 100 meV, and its mass is 0.54.", "Holes, at a point near k = (0, 0, 1.07): the conductivity mass is 1.9, and α uses ⟨√m⟩² = 1.9. Summed over the polar modes, α is 3.28, and with a mean phonon of 66 meV the length √(ħ/2mω) is 5.4 Å. The polaron is bound by 227 meV, and its mass is 4.1. By direction and band, the masses run from about 1.4 to 5.4 or more, so one mass stands for them only roughly. So heavy a carrier, with so short a length, may really be a small polaron, which this model doesn't describe.", "Each band within 0.12 eV of an edge is calculated out to 0.4 Å⁻¹ from it, and interpolated smoothly between the calculated directions. The conductivity mass is from the carriers' mean squared speed in those bands, by Boltzmann's weights. Their kT is set to two fifths of the phonons' energy, so that a parabolic band's current would be carried at that energy.", "For the coupling and the range of masses, a band is taken as a parabola in each direction, which understates α and the polaron's mass where it flattens further out. Where it doesn't reach the phonons' energy, the parabola is fitted where it comes nearest to that, and is rough. In the coupling, a split-off band counts by its Boltzmann factor at 300 K, or is left out if it's over 0.04 eV away and flat in some direction. A polaron's mass is the conductivity mass times the factor that Feynman's whole solution gives for the ellipsoid that best fits its band.", "The remaining notes are on the crystal's structure and ground state.", "The crystal's relaxation moved far from the starting structure."]}, "run_times": {"this_property": ["r²SCAN DFPT Γ-point phonons, permittivity and Born charges with their ground state (10 atoms, 98 k-points, further k-points of its own for the field's response): 28 s on 16 vCPUs (Intel Xeon).", "r²SCAN single point with band energies, 3 runs (10 atoms, 98 k-points): from 9 s (bands at 1 k-point) to 26 s (bands at 134 k-points) on 4 vCPUs (Intel Xeon), summing to 56 s.", "r²SCAN single point with band energies (10 atoms, 98 k-points, bands at 169 k-points): 36 s on 4 vCPUs (Intel Xeon).", "Together these used 14 vCPU-minutes."]}}